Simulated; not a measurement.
{"film": "amorphous In–Ga–Zn oxide (In:Ga:Zn = 4:1:1)", "defect": "one added H", "method": "Plane-wave PAW DFT in VASP 6.6.1, with the potentials In_d, Ga_d_GW, Zn, O and H, at 450 eV, in a periodic amorphous cell of about 72 metal atoms, made self-consistent at the one k-point (¼, ¼, ¼). Each run begins with a rough one in PBEsol, which in a charged cell gives a BRMIX warning, as it starts from neutral atoms. Every run is a single point at a structure that r²SCAN relaxed in our DFT code, in a cell that a learned potential had quenched. A defect's structure is a minimum from a search about one site. It needn't be the lowest there, nor its charge the stable one. The cell has one defect for about 100 O, and a uniform background cancels any charge. Its O are matched to the perfect film's by the least movement, which also names any vacant site, and a distance from the defect is from the nearest of that site and its H. r²SCAN and LAK are meta-GGAs, and HSE06 is a screened hybrid. A shift is a core electron's binding energy, as XPS sees it, less its element's mean in the perfect cell. An initial-state shift has no hole, and is that of the depth of r²SCAN's 1s level, for the metals too. A shift with the hole comes from the cost in total energy of taking an electron from one atom's O 1s, In 3d, Ga 2p or Zn 2p shell and out of the cell, while the valence electrons relax, without spin, and the atoms and the other core electrons are held. That cost less the 1s level's depth is set against its mean over eight O, or two atoms of that metal, drawn at random from the perfect cell, and the difference is added to the initial-state shift. A defect's cell is aligned with the perfect one on the levels of the half of the atoms that lie furthest from the defect. The atoms described are any hydroxyl's O, the nearest metal to any H on metal and, where electrons are trapped, the nearby metal or pair of metals whose spheres gain most s electrons in r²SCAN. Beside an H, those must also match the metals that hold the electrons in our DFT code. If that leaves no O or no metal, the most changed one is added, which is that within 4 Å whose 1s level the defect moves most, up or down. In, Ga and Zn count as bonded to O within 2.65, 2.35 and 2.5 Å, and to H within 2.45, 2.2 and 2.25, and H to O within 1.3.", "film's_making": "The film is modelled by 7 cubic, periodic and stoichiometric cells of 174 atoms, with no surface and no hydrogen of their own. A learned potential cooled each from a melt, at 10 K/ps from 1,900 to 700 K, at no pressure. 1 more of this film's cells was dropped for beginning to crystallise. r²SCAN relaxed the cells to zero pressure, though a cube keeps a shear stress of about 1 GPa, and aged them: it put a vacancy (neutral, and +2) or a proton at each O, or a hydride beside each metal atom, relaxed, undid that and relaxed again, and kept any form that was over 0.04 eV lower with no O–O or metal–metal bond. A wider search can still find lower ones. A sputtered or ALD film isn't made so, and its structure may differ.", "known_errors": "An initial-state shift can have the wrong sign beside a defect: in our first 450 or so defects, r²SCAN's hole added 0.4 to 1.0 eV at a hydroxyl, and took 0.3 to 1.0 eV from a metal with trapped electrons, 0.2 ± 0.1 from a hydride's metal and 0.1 ± 0.2 from an O beside a vacancy. Beside a charged defect that was alone, with no free carriers, the shifts would be roughly 0.2 eV higher for each positive charge and lower for each negative one, which can be 100% of them, and that isn't added. The few drawn atoms leave the zero of the shifts with a hole unsure by about 0.04 eV, or 8% of a shift of 0.5 eV. In five defects' cells, a cutoff of 600 eV or four k-points moved r²SCAN's shifts by at most 0.01 eV, or 2% of their mean size. Between gases, such shifts were within about 5% of those of PySCF with all electrons, though each metal had only two or three gases. No larger cell was tried, and no second code has repeated a film.", "lab_check": "Against hydroxyls' measured O 1s shifts in eight crystalline hydroxides and oxyhydroxides, r²SCAN's were 14% (0.16 eV) off on average, mostly too small, which passes our bar of 25%. LAK's and HSE06's were 12% off. In amorphous InGaZnO₄, ZnGa₂O₄ and ZnAl₂O₄, seven separations of O 1s from a metal's line, less the same in that metal's own oxide, were 92% (0.23 eV) off in r²SCAN, which misses that bar, though the sources themselves scatter by 0.1 to 0.3 eV. The shifts of metal–metal bonds in GaSe and InSe had the right sign and were 33% too small, but are too few for a test. No shift at a vacancy or a hydride was checked.", "series": "XPS shifts: added H atoms in amorphous In–Ga–Zn oxide (In:Ga:Zn = 4:1:1)", "cell": {"name": "cell 2, site 130", "atoms_with_no_defect": "In48 Ga12 Zn12 O102", "side_Å": 13.23, "film's_density_g/cm³": 6.37}, "charge": "−1", "hydrogen_is": "H on metal", "atoms_within_4_Å_of_the_defect_or_described_below,_by_their_numbers_in_this_cell,_xyz_in_Å": "H 174: 0.00 0.00 0.00; In 9: 1.21 1.23 0.61; In 28: -0.92 -1.03 1.46; O 112: -1.67 -0.14 -1.57; O 133: 0.36 0.31 2.50; O 130: 0.48 -2.48 0.50; O 141: 0.97 2.01 -1.53; O 128: 2.88 -0.05 -0.16; In 37: 1.89 -1.94 -1.00; O 94: -2.61 0.35 1.41; In 23: -0.19 0.64 -2.92; Ga 58: -2.89 0.70 -0.39; O 129: -0.23 2.94 1.02; O 156: 1.11 -1.04 -2.77; In 17: -0.87 3.10 -0.99; O 95: -2.39 -2.47 0.63; In 26: -2.74 -1.92 -1.84; O 93: -2.86 2.49 -0.66; O 110: 2.59 2.54 1.40", "about_this_form": ["This form came from a search for H on metal, which usually isn't the lowest at this charge: in r²SCAN a hydroxyl beside a metal–metal bond is often lower."], "atoms": [{"line": "O 1s of atom 133", "is": "the most changed O within 4 Å", "neighbours_(and_how_many_O_each_metal_has)": "Zn at 2.02 Å (4 O), In at 2.13 Å (5 O), In at 2.23 Å (5 O), In at 2.26 Å (5 O)", "from_the_defect_Å": 2.54, "in_the_perfect_film": "In at 2.09 Å (6 O), In at 2.12 Å (5 O), Zn at 2.15 Å (4 O), In at 2.40 Å (5 O)", "moved_from_there_Å": 0.31, "initial-state_shift_in_r²SCAN_eV": -0.36, "of_which_the_change_from_the_perfect_film_eV": -0.59, "shift_with_the_hole_eV": {"r²SCAN": -0.61, "LAK": -0.64, "HSE06": -0.65}}, {"line": "In 3d of atom 9", "is": "the nearest metal to an H on metal", "neighbours": "O at 2.06, 2.25, 2.26, 2.27 and 2.29 Å; H at 1.83 Å; nearest metal Zn at 3.12 Å", "from_the_defect_Å": 1.83, "in_the_perfect_film": "O at 2.04, 2.12, 2.16, 2.18 and 2.33 Å; nearest metal Zn at 3.13 Å", "moved_from_there_Å": 0.14, "initial-state_shift_in_r²SCAN_eV": -0.12, "of_which_the_change_from_the_perfect_film_eV": -0.22, "shift_with_the_hole_eV": {"r²SCAN": -0.3, "LAK": -0.33, "HSE06": -0.33}}], "other_atoms_within_4_Å": {"columns": "the atom (and its neighbours), its distance from the defect in Å, its initial-state shift in r²SCAN, and the change in that from the perfect film, in eV", "rows": ["In 28 (5 O and 1 H, was 6 O) 2.01 0.09 0.04", "O 112 (In2Ga, was In3Ga) 2.30 -0.15 -0.45", "O 130 (In3Zn) 2.57 -0.15 -0.08", "O 141 (In4) 2.71 -0.28 -0.36", "O 128 (In3Ga) 2.88 0.10 0.07", "In 37 (6 O) 2.89 0.13 0.11", "O 94 (In2Ga) 2.99 0.10 0.05", "In 23 (6 O, was 5 O) 2.99 0.05 -0.35", "Ga 58 (4 O) 3.00 -0.13 -0.02", "O 129 (In3Zn) 3.12 -0.23 0.05", "O 156 (In3) 3.15 -0.30 -0.30", "In 17 (5 O) 3.37 -0.34 -0.13", "O 95 (In4) 3.49 -0.14 -0.06", "In 26 (6 O) 3.82 -0.36 -0.17", "O 93 (In2Ga) 3.84 -0.29 -0.04", "O 110 (In3Zn) 3.89 -0.16 0.03"]}, "initial-state_shifts_in_r²SCAN_of_the_cell's_102_O": {"mean_change_from_the_perfect_film_of_the_11_within_4_Å_eV": -0.15, "greatest_eV": {"here": 0.88, "at_the_same_sites_in_the_perfect_film": 0.87}, "number_over_+0.8_eV": {"here": 1, "at_the_same_sites_in_the_perfect_film": 1}}, "rough_addition_to_the_shifts_beside_the_defect_if_it_were_alone,_with_no_background_or_free_carriers,_as_a_point_charge_in_the_film's_calculated_static_permittivity_eV": -0.18, "mean_seconds_for_one_hole_on_16_vCPUs,_with_the_last_two_starting_from_r²SCAN's_orbitals": {"the start in PBEsol": 308, "r²SCAN": 540, "LAK": 672, "HSE06": 3108}, "run_times": ["r²SCAN ground state, with core levels and field gradients, in VASP, 2 runs (174 to 175 atoms): 830 to 924 s each on 16 vCPUs (AMD EPYC).", "single points with a core hole in r²SCAN, then LAK, then HSE06, in VASP, 2 runs (175 atoms): 4,600 to 4,656 s each on 16 vCPUs (AMD EPYC).", "LAK ground state, with core levels and field gradients, in VASP (175 atoms): 1,024 s on 16 vCPUs (AMD EPYC).", "HSE06 ground state, with core levels and field gradients, in VASP (175 atoms): 2,885 s on 16 vCPUs (Intel Xeon)."]}